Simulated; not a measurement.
{"material": "amorphous La₀.₉Sc₀.₁O₁.₅ on Ga₂AsP", "family": "amorphous insulators on silicon, germanium and other cubic channels", "design": {"channel": "Ga2AsP", "host": "La", "guest": "Sc", "share": 0.1, "nitrogen": 0}, "what": "one cell of amorphous La₀.₉Sc₀.₁O₁.₅", "formula": "La34Sc4O57", "method": "Quenched from the melt with the learned potential PET-MAD, which also gave the vibrations, and relaxed with its cell in r²SCAN (our DFT code). The gap with vibrations is from one snapshot, so its difference from the gap at rest is noisy. A gap is at Γ. It passes over one filled level for every 20 anions, and up to as many empty ones that are spread over fewer than ten atoms. The optical permittivity is from r²SCAN in VASP.", "check_against_measurements": {"summary": "This method failed its check, against internal photoemission from one group on 12 channels and photoemission from seven groups on silicon. Between channels, a change in the insulator's conduction edge over the channel's valence edge was 0.68 eV off (root mean square), where 0.5 was allowed and predicting no change gives 0.70. A change of insulator was 0.69 eV off for electrons, against 0.64, and 0.87 for holes, against 0.92. Without silica, both were about twice as far off as predicting no change. Against internal photoemission, the conduction edges of insulators other than silica lay 0.5 eV too low on silicon, on average, and 0.5 eV too high on germanium. Barriers for holes were 0.7 eV too high on average, and Al₂O₃'s and HfO₂'s on silicon 0.9 to 2.3 eV too high. Nine of the alloy channels weren't compared, SiGe among them. The channel's gap, which the barrier for electrons subtracts, is unchecked, as are the density, the permittivity and the bonds.", "properties": {}}, "caveats": ["By our own rule, a cell is partly crystallised if its cations' strongest Bragg peak is over half a perfect crystal's. Glassy ones have 0.15 to 0.4 of it, and some lie between.", "The hybrid's gaps of these glasses can miss those of real films by about 2 eV either way. Silica's is 9.9 eV against a measured 8.9 (Afanas'ev and Stesmans, 2000)."], "quench_ps": 14.1, "partly_crystallised": false, "density_g_cm3": 5.376, "optical_permittivity_zz": 3.921, "gap_ev": {"r2scan": 3.433, "hse06": 4.371, "dielectric_dependent_pbe0": 5.149, "dielectric_dependent_pbe0_with_vibrations": 4.908}, "cations": {"La": {"anions_around": 6.147, "median_bond_angstrom": 2.45}, "Sc": {"anions_around": 5.25, "median_bond_angstrom": 2.094}}, "largest_force_left_ev_angstrom": 0.04, "structure_from_learned_potential": {"lattice_angstrom": [[12.112, 0.0, 0.0], [0.0, 12.112, 0.0], [0.0, 0.0, 12.112]], "sites_fractional": [["La", 0.8117, 0.8278, 0.3369], ["La", 0.481, 0.4813, 0.0035], ["O", 0.9629, 0.9161, 0.0823], ["La", 0.4427, 0.3165, 0.2704], ["O", 0.0857, 0.7784, 0.5274], ["O", 0.8302, 0.4875, 0.0729], ["O", 0.6025, 0.3665, 0.912], ["La", 0.5934, 0.9564, 0.7949], ["O", 0.4549, 0.1296, 0.345], ["La", 0.2751, 0.4275, 0.6107], ["O", 0.2518, 0.0429, 0.8546], ["O", 0.3723, 0.3785, 0.106], ["La", 0.0002, 0.6137, 0.4384], ["O", 0.0021, 0.2595, 0.1909], ["O", 0.9487, 0.0528, 0.6304], ["O", 0.8703, 0.4991, 0.5179], ["O", 0.0733, 0.8489, 0.7677], ["O", 0.5916, 0.015, 0.0013], ["O", 0.268, 0.9165, 0.4306], ["Sc", 0.0997, 0.6898, 0.6943], ["La", 0.5084, 0.7491, 0.2323], ["O", 0.5992, 0.1598, 0.8122], ["La", 0.6132, 0.3444, 0.7061], ["O", 0.444, 0.0403, 0.6794], ["La", 0.0885, 0.9707, 0.498], ["O", 0.7994, 0.0588, 0.1763], ["La", 0.0922, 0.1814, 0.7298], ["O", 0.6229, 0.756, 0.7097], ["O", 0.5609, 0.6122, 0.1128], ["Sc", 0.5967, 0.1918, 0.9799], ["La", 0.7764, 0.9239, 0.0433], ["La", 0.7286, 0.5687, 0.2166], ["La", 0.2911, 0.9187, 0.7067], ["La", 0.9725, 0.4483, 0.6758], ["O", 0.4236, 0.8594, 0.8518], ["O", 0.7907, 0.9373, 0.8496], ["O", 0.2287, 0.3172, 0.8111], ["La", 0.2293, 0.25, 0.0648], ["O", 0.6216, 0.6924, 0.3974], ["O", 0.0953, 0.3209, 0.585], ["O", 0.086, 0.4757, 0.3299], ["La", 0.4388, 0.6785, 0.7421], ["La", 0.6027, 0.0501, 0.2421], ["La", 0.8197, 0.1332, 0.7915], ["O", 0.4377, 0.9279, 0.1875], ["O", 0.8895, 0.6573, 0.2794], ["O", 0.8004, 0.7921, 0.5269], ["La", 0.886, 0.8642, 0.6923], ["O", 0.2012, 0.0339, 0.1003], ["O", 0.6206, 0.4858, 0.5627], ["O", 0.433, 0.2931, 0.6507], ["O", 0.137, 0.4209, 0.0275], ["O", 0.5795, 0.4519, 0.3345], ["La", 0.1313, 0.2929, 0.3831], ["La", 0.3818, 0.1858, 0.803], ["Sc", 0.2053, 0.4665, 0.8849], ["O", 0.1419, 0.5647, 0.566], ["O", 0.2615, 0.7253, 0.7009], ["O", 0.9313, 0.2981, 0.7898], ["O", 0.7452, 0.2464, 0.6086], ["O", 0.594, 0.2305, 0.1503], ["La", 0.3903, 0.9778, 0.0064], ["La", 0.7364, 0.3743, 0.4454], ["La", 0.7474, 0.6216, 0.6284], ["La", 0.3866, 0.1481, 0.5268], ["Sc", 0.5181, 0.5642, 0.444], ["O", 0.9301, 0.9748, 0.3772], ["O", 0.3117, 0.3206, 0.4521], ["O", 0.36, 0.5319, 0.8638], ["O", 0.4, 0.6471, 0.3513], ["O", 0.9305, 0.6656, 0.6817], ["O", 0.687, 0.8236, 0.1866], ["O", 0.1027, 0.544, 0.7911], ["O", 0.8244, 0.4164, 0.2821], ["La", 0.9974, 0.0568, 0.2104], ["La", 0.0042, 0.4611, 0.1655], ["La", 0.0873, 0.9486, 0.9383], ["La", 0.7905, 0.2559, 0.1782], ["O", 0.7675, 0.213, 0.974], ["O", 0.7662, 0.4765, 0.7529], ["O", 0.1217, 0.0979, 0.3584], ["O", 0.7097, 0.9868, 0.6402], ["O", 0.2652, 0.232, 0.2414], ["O", 0.2202, 0.0895, 0.6119], ["La", 0.8042, 0.3965, 0.9154], ["La", 0.2909, 0.0308, 0.279], ["O", 0.6711, 0.9628, 0.3955], ["La", 0.7938, 0.0856, 0.4961], ["O", 0.4138, 0.1698, 0.9887], ["La", 0.2844, 0.7202, 0.4885], ["La", 0.6007, 0.8517, 0.5349], ["O", 0.4017, 0.5693, 0.5736], ["O", 0.9959, 0.0876, 0.872], ["O", 0.7271, 0.201, 0.3539], ["O", 0.4252, 0.8102, 0.5893]]}, "structure_after_r2scan": {"lattice_angstrom": [[11.98, -0.003, 0.308], [-0.003, 12.019, -0.289], [0.308, -0.289, 12.487]], "sites_fractional": [["La", 0.8123, 0.8181, 0.3312], ["La", 0.4695, 0.4918, 0.0095], ["O", 0.9628, 0.9135, 0.0742], ["La", 0.4451, 0.3155, 0.2691], ["O", 0.0817, 0.787, 0.5464], ["O", 0.8309, 0.4726, 0.082], ["O", 0.5939, 0.3712, 0.9206], ["La", 0.594, 0.9572, 0.7917], ["O", 0.4547, 0.1283, 0.3472], ["La", 0.2752, 0.429, 0.6161], ["O", 0.2411, 0.0617, 0.8459], ["O", 0.3747, 0.3822, 0.1142], ["La", 0.9932, 0.619, 0.4519], ["O", 0.014, 0.2551, 0.1774], ["O", 0.9525, 0.0508, 0.6263], ["O", 0.8713, 0.4907, 0.522], ["O", 0.067, 0.8433, 0.7781], ["O", 0.5925, 0.0161, 0.9916], ["O", 0.2536, 0.8952, 0.3956], ["Sc", 0.0991, 0.6866, 0.6995], ["La", 0.5063, 0.7535, 0.2396], ["O", 0.6052, 0.1636, 0.8161], ["La", 0.6155, 0.3463, 0.7092], ["O", 0.4449, 0.0483, 0.6836], ["La", 0.0901, 0.9707, 0.4856], ["O", 0.8035, 0.0622, 0.1629], ["La", 0.0963, 0.18, 0.7297], ["O", 0.6118, 0.756, 0.7063], ["O", 0.5643, 0.6104, 0.124], ["Sc", 0.593, 0.1939, 0.9848], ["La", 0.7765, 0.9219, 0.0351], ["La", 0.7238, 0.5581, 0.2268], ["La", 0.2911, 0.9257, 0.7053], ["La", 0.9683, 0.4445, 0.6753], ["O", 0.4164, 0.8651, 0.8476], ["O", 0.7897, 0.9333, 0.8449], ["O", 0.2277, 0.3212, 0.805], ["La", 0.2218, 0.2563, 0.0776], ["O", 0.6267, 0.6885, 0.3885], ["O", 0.1004, 0.3184, 0.5889], ["O", 0.0846, 0.4763, 0.3364], ["La", 0.4298, 0.6785, 0.7419], ["La", 0.6149, 0.0493, 0.2519], ["La", 0.8195, 0.1318, 0.796], ["O", 0.4379, 0.9259, 0.1786], ["O", 0.8978, 0.6455, 0.2789], ["O", 0.812, 0.774, 0.5186], ["La", 0.8947, 0.8635, 0.6829], ["O", 0.2015, 0.0356, 0.1009], ["O", 0.6197, 0.4871, 0.5648], ["O", 0.4342, 0.2975, 0.6541], ["O", 0.1405, 0.4305, 0.0291], ["O", 0.5848, 0.4469, 0.3385], ["La", 0.1374, 0.2996, 0.3897], ["La", 0.3852, 0.1948, 0.8097], ["Sc", 0.1998, 0.4685, 0.884], ["O", 0.1399, 0.5668, 0.5649], ["O", 0.2604, 0.729, 0.6997], ["O", 0.9252, 0.2995, 0.7887], ["O", 0.7412, 0.2487, 0.5996], ["O", 0.5966, 0.2259, 0.1536], ["La", 0.3921, 0.9801, 0.008], ["La", 0.7367, 0.3685, 0.4431], ["La", 0.7447, 0.6184, 0.6352], ["La", 0.3943, 0.1518, 0.53], ["Sc", 0.5196, 0.564, 0.4448], ["O", 0.9291, 0.9668, 0.3698], ["O", 0.3182, 0.3214, 0.4568], ["O", 0.3561, 0.5369, 0.8661], ["O", 0.4048, 0.6409, 0.3562], ["O", 0.9299, 0.6599, 0.6818], ["O", 0.6869, 0.8362, 0.1904], ["O", 0.1034, 0.5404, 0.7862], ["O", 0.8293, 0.4108, 0.2839], ["La", 0.0001, 0.0541, 0.2088], ["La", 0.0043, 0.4696, 0.1782], ["La", 0.0854, 0.9551, 0.9326], ["La", 0.7977, 0.2563, 0.1675], ["O", 0.7656, 0.2208, 0.9729], ["O", 0.7591, 0.4798, 0.7578], ["O", 0.1178, 0.1039, 0.3566], ["O", 0.715, 0.9791, 0.6379], ["O", 0.2678, 0.2347, 0.2452], ["O", 0.2234, 0.0795, 0.5991], ["La", 0.7966, 0.4028, 0.9184], ["La", 0.2927, 0.0315, 0.2752], ["O", 0.6683, 0.9606, 0.4038], ["La", 0.7951, 0.0821, 0.4978], ["O", 0.4123, 0.1712, 0.9901], ["La", 0.2815, 0.7175, 0.4896], ["La", 0.6039, 0.8448, 0.5354], ["O", 0.401, 0.5742, 0.5728], ["O", 0.9913, 0.0888, 0.8652], ["O", 0.737, 0.1911, 0.3523], ["O", 0.4188, 0.8225, 0.5765]]}, "run_times": ["r²SCAN and HSE06 on the channel's crystal in our DFT code (8 atoms): 49 s on 16 vCPUs (AMD EPYC).", "melt, quench and vibrations of the glass with PET-MAD, 6 runs (95 atoms): 1,626 to 1,825 s each on 4 vCPUs (AMD EPYC).", "r²SCAN relaxation of the glass in our DFT code, 6 runs (95 atoms): 167 to 710 s each on 16 vCPUs (AMD EPYC, Intel Xeon).", "levels of the glass in our DFT code, once with HSE06 and twice with dielectric-dependent PBE0, 6 runs (95 atoms): 281 to 521 s each on 16 vCPUs (AMD EPYC).", "melt and quench of the insulator on the channel with PET-MAD, 10 runs (210 atoms): 858 to 1,467 s each on 16 vCPUs (AMD EPYC).", "r²SCAN relaxation of the stack in our DFT code, 10 runs (210 atoms): 253 to 633 s each on 16 vCPUs (AMD EPYC, Intel Xeon)."]}